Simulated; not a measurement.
{"title": "Selective deposition: HfCl₄ [hafnium tetrachloride] on a layer of the inhibitor SiMe₃(NMe₂) [(dimethylamino)trimethylsilane] on bare CoSi₂(111), ending in a Si–Co–Si trilayer", "layer": {"each_molecule_binds_by": "SiMe₃(NMe₂) → SiC₅H₁₄N* + H*", "molecules_in_the_full_cell": 3, "molecules_per_nm2": 2.7, "note": "The layer is taken as given here, whether or not it would form and last at a process's temperature."}, "notation": "A star marks what is bound to the surface, and an inhibitor's group is written as its formula in square brackets.", "series": [{"series": "Selective deposition: HfCl₄ [hafnium tetrachloride] on a layer of SiMe₃(NMe₂) [(dimethylamino)trimethylsilane] on each surface", "what_changes": "the surface"}, {"series": "Selective deposition: each precursor on a layer of SiMe₃(NMe₂) [(dimethylamino)trimethylsilane] on bare CoSi₂(111), ending in a Si–Co–Si trilayer", "what_changes": "the precursor"}, {"series": "Selective deposition: HfCl₄ [hafnium tetrachloride] on a layer of each inhibitor on bare CoSi₂(111), ending in a Si–Co–Si trilayer", "what_changes": "the inhibitor"}], "method": {"slab": "The slab was cut from the bulk crystal, with 3 Si–Co–Si trilayers. The lowest is held at the bulk's places. Learned potentials proposed the layer's packing. For this record DFT relaxed all but the 27 held atoms of the slab's 147 (Co₂₇Si₅₇C₁₅H₄₅N₃), in a periodic cell of 11.26 by 11.26 Å at 120° (1.10 nm²) that is 32.5 Å high. Those atoms and that height are the full layer's.", "dft": "Plane-wave PAW DFT, with a cutoff of 510 eV (around which the plane waves fade out), a 3×3 mesh of k-points shifted from Γ by 0.5 and 0.5 of a step, Gaussian smearing of 0.2 eV and a dipole correction. Each gas is one molecule in a box, at the same cutoff. Structures were converged on r²SCAN+rVV10's own forces, to 0.05 eV/Å, or at worst 0.1, unless a doubt says otherwise, by our optimiser, in which a learned potential only chooses the next point. Each energy is then a single point with a search for lower electronic states, magnetic ones included. The values in optB88-vdW and rev-vdW-DF2 are such single points on r²SCAN+rVV10's structures, and not those methods' own minima or saddles.", "search": "The structures were proposed by the potential PET-MAD (PET-MAD-S 1.6, learned from r²SCAN without spin), with D3(BJ) added. For binding, the whole precursor was dropped on the layer from up to 32 starts, and the lowest were briefly annealed with the layer. A reaction's own start counts as bound too, unless the potential's way in to it has a hump that would hinder it. A lower start behind such a hump is noted, or listed as a reaction if it binds by over 1.8 eV. Each search's energies count from the lowest, in DFT, of a few forms of the layer alone, among them any lower one that it had itself made. These reactions were searched, unless a note says otherwise: the sort that is fastest on the clean face and up to two others, at the roomiest places that the layer leaves, and the likeliest of a few sorts of attack on the inhibitor. For each, the precursor was lowered into the layer from up to 32 starts, held with its bonds half made, and annealed. The lowest structures were climbed to saddles, or scanned along those bonds. Where the top was low, the precursor was also drawn back out by stages, to look for a higher point on its way in. DFT then converged the best path's top and its products, but didn't follow the path between them. A saddle has a negative curvature in DFT along the reacting bonds, and may have soft unstable motions besides. Where none was reached, the top is a structure that springs held, without the springs' energy, which can lie above or below the true saddle. Where the way in has a top too, the values are for the one whose free energy at 500 K is estimated to be higher, and each rate takes whichever is higher by its own method and temperature. A second learned potential also annealed some of the best structures, and its structure is used where DFT found that clearly lower. A lower pose or path, or another reaction altogether, may exist.", "states": "All of these are r²SCAN+rVV10's, unless a key names another method. An atom's number is its place in the cell, and a bonded neighbour is any atom within about 1.3 times the sum of the covalent radii, which at a saddle can be a mere contact. Energies count from the surface before the step, with any arriving gas far away. The dipole is the whole cell's, and is positive where its positive end is on top. The room above a site is the mean distance to the inhibitors' nearest heavy atom from points 1.5, 3 and 4.5 Å above it, each counted up to 6 Å. Positions are those of the precursor and the atoms that hold it, with the vacuum along +z.", "rates": "Rates are by transition-state theory, from each named method's energies on r²SCAN+rVV10's structures, with a value for each temperature. The spread is the range of the methods' logarithms. rev-vdW-DF2 and optB88-vdW are close kin, so their agreement shows little. Gases are ideal, with their translation, rigid rotation, symmetry number and spin. Vibrations from the clean face are r²SCAN+rVV10's harmonic ones for the same sort of state without the inhibitor, so they leave out any entropy that crowding takes. Estimated vibrations come from a rule of ours, which turns a gas's rigid motions into soft vibrations and is fitted to calculated ones, so their prefactors are only typical ones. On 919 calculated states, most of them outside that fit, it misses the free energy's thermal part by 12% on average (about 13-fold in a rate at 280 °C), and by far more with bulky ligands, so it's shifted to match a like calculated state where there is one. Every site is taken to cover 0.2 nm², to match the calculated one, to ignore its neighbours and to trap each molecule that strikes it while it's empty. Desorption follows from that by detailed balance. “At once” marks a constant over kT/h, about 10¹³ s⁻¹, where this theory fails and no spread is given. A reaction's rate is how fast an unreacted site is converted for good, if that were its only reaction. A product can fall back until its by-product leaves, or until a further step uses it up, which is assumed to take a second. Only the time that a site spends unreacted is counted, so a rate can exceed that step's. The rate includes the wait for a molecule, so it can't exceed the collisions, and methods that all reach that limit may still differ on the barrier. Tunnelling, other conformers and a weakly bound molecule's free gliding are left out, so the spread isn't the whole error. These are single steps on an ideal face, and not rates of growth. An unbonded top on the way in has a loose molecule's estimate, plus 0.14 eV at 500 K, which is the mean excess of six such tops' own vibrations on oxides."}, "known_errors": ["This method's transition states missed our check against measurements: r²SCAN+rVV10 put 18 of 19, mostly of small molecules on silicon and metals, lower against the gas than experiments do, and was off by 0.38 eV on average (76% of their mean size, or 3.7 decades in a rate at 250 °C), and rev-vdW-DF2 by 0.30 eV (59%). A second check judged r²SCAN+rVV10's mean errors by pass marks that we fixed beforehand. Its measurements are mostly of small molecules, and its desorptions mostly of weakly bound ones, near 200 K. The 55 free-energy barriers to desorption from metals were 22% off, mostly too high, which passes, but is no better than guessing one value for all (rev-vdW-DF2 was 30% off, mostly too low, and misses). Without Au and Ag r²SCAN+rVV10's error is 32%, which would miss. The 31 on bare oxides and graphite were 18% off, which passes (rev-vdW-DF2 was 29% off, and misses). The 20 prefactors of desorption were 1.5 decades off, mostly too high, which only just passes, but is no better than guessing one value for all. The 16 free-energy barriers to a first reaction on metals were 26% off, mostly too low, which misses (rev-vdW-DF2 was 26% off, mostly too low, and misses). The 14 free-energy barriers to a layer's decomposition on metals were 51% off, mostly too high, which misses, and is no better than guessing one value for all (rev-vdW-DF2 was 50% off, and misses). The worst was four times too high, in a perfect layer that left its fragments no free site, and 3 more layers gave no value. The 10 chances that a precursor reacts at a collision were 4.2 decades off, too high in 8, which misses, and is no better than guessing one value for all (rev-vdW-DF2 was 4.0 decades off, too high in 8, and misses). About half of those references are our estimates from the dose that saturates a face, whereas the calculation is for its best site. The 12 chances that H₂ or CH₄ reacts at a collision with a metal were 1.6 decades off, too high in 12, which passes (rev-vdW-DF2 was 1.0 decades off, too high in 10, and passes). The 43 full layers' densities were 27% off, which misses. On metals the outcome was right for 42 of 43 molecules that react on heating, and 18 of 27 that leave whole, which misses. Another 5 of its slowest cases hadn't ended. No rate was checked for a precursor of Mo, Ru or Hf, on a native oxide, or for any precursor on a layer.", "The layer is one packing in a small periodic cell, on an ideal slab, and a missing molecule repeats in every cell. A real layer has a range of gaps, and boundaries and dirt, and can spread aside to make room. A co-reactant can also change it, as by hydrolysing a silane's remaining ligands. So these numbers don't say whether a real film grows. No barrier in a layer has been checked against a measurement.", "Forty cases on layers were searched again, from another seed and with twice the effort. In r²SCAN+rVV10, 76 bound states moved by 0.06 eV on average (5% of the binding), and three were lower by 0.2 to 0.9 eV. 126 reactions' tops moved by 0.15 eV (13% of their mean distance from the gas's level): 12 were lower by 0.2 to 1.3 eV, and 14 higher by 0.2 to 1.0. So the fastest rate at 250 °C moved over a hundredfold on 17 of 75 faces. Both searches share their potentials and their rules for sites, and can miss the same path.", "Outside the rates, energies are electronic ones, extrapolated to no smearing, with no zero-point, thermal or entropy terms and no spin–orbit coupling. They hold for this slab and coverage, and the slab's size wasn't varied for this case.", "These are calculated steps on ideal slabs, and no forecast of whether or where a film grows, even where the methods agree. A rule that we built on such steps called 22 of 50 published cases of selective deposition rightly (44%), where always saying “no selectivity” gets 25."], "on_the_full_layer": {"the_layer_alone": {"room_above_the_roomiest_site_Å": 2.7, "work_function_eV": 3.86, "dipole_e_Å": 0.81}, "binding": {"value": {"quantity": "adsorption energy of the whole precursor, which is negative where it binds", "eV": {"r²SCAN+rVV10": -0.36, "optB88-vdW": -0.49, "rev-vdW-DF2": -0.32}, "agreement": "The slab's 3 methods with dispersion agree on the sign, and span 0.17 eV, or 47% of r²SCAN+rVV10's value."}, "held_by": "no bond or hydrogen bond, going by distances", "shortest_distances_Å": {"its Hf to an inhibitor's H": 2.9}, "height_of_its_Hf_above_the_undisturbed_layer's_highest_heavy_atom_Å": 2.3, "bader_charge_of_the_bound_molecule_e": 0.0}, "reactions": [{"sort": "scission of its Hf–Cl bond", "equation": "HfCl₄ → HfCl₃* + Cl*"}], "not_searched": ["No attack on the inhibitor was searched, since none of the usual sorts suits it and this precursor."], "rates": {"celsius": [150, 250, 350], "gas_pressure_Pa": 10, "log10_collisions_with_a_site_per_second": [4.2, 4.1, 4.1], "the_whole_molecule": {"vibrations": "estimated", "entropy_of_adsorption_J_per_mol_K_at_250_C_and_1_bar": -164, "desorption": {"log10_rate_constant_per_second": {"r²SCAN+rVV10": ["at once", "at once", "at once"], "rev-vdW-DF2": ["at once", "at once", "at once"], "optB88-vdW": [11.9, 12.8, "at once"]}}, "log10_share_of_sites_taken_if_it_did_not_react": {"r²SCAN+rVV10": [-9.3, -10.0, -10.4], "rev-vdW-DF2": [-9.8, -10.4, -10.7], "optB88-vdW": [-7.8, -8.7, -9.3], "spread": [2.0, 1.7, 1.4]}}, "reactions": [{"equation": "HfCl₄ → HfCl₃* + Cl*"}]}}, "on_the_layer_with_one_molecule_missing": {"the_layer_alone": {"room_above_the_roomiest_site_Å": 3.7, "work_function_eV": 4.01, "dipole_e_Å": 0.73}, "binding": {"notes_on_the_results": {"doubts": ["No sound bound state of the whole precursor was found."]}}, "reactions": [{"sort": "scission of its Hf–Cl bond", "equation": "HfCl₄ → HfCl₃* + Cl*"}], "not_searched": ["No attack on the inhibitor was searched, since none of the usual sorts suits it and this precursor."], "rates": {"celsius": [150, 250, 350], "gas_pressure_Pa": 10, "log10_collisions_with_a_site_per_second": [4.2, 4.1, 4.1], "reactions": [{"equation": "HfCl₄ → HfCl₃* + Cl*"}]}}, "run_times": ["annealing of the layer with the learned potential PET-MAD and D3(BJ), 2 runs (125 to 147 atoms): 647 to 686 s each on 16 vCPUs (AMD EPYC, Intel Xeon).", "search for the precursor's poses on the layer with the learned potential PET-MAD and D3(BJ), 2 runs (130 to 152 atoms): 597 to 922 s each on 16 vCPUs (AMD EPYC, Intel Xeon).", "search for the precursor's reaction in the layer with the learned potential PET-MAD and D3(BJ), 2 runs (130 to 152 atoms): 5,577 to 5,888 s each on 16 vCPUs (AMD EPYC).", "r²SCAN+rVV10 relaxation of a molecule in the DFT code, with the learned potential PET-MAD choosing the steps (5 atoms): 25 s on 8 vCPUs (AMD EPYC).", "r²SCAN+rVV10 single point of a molecule in the DFT code, with a search for lower electronic states (5 atoms): 30 s on 8 vCPUs (AMD EPYC).", "r²SCAN+rVV10 relaxation, with the learned potential PET-MAD choosing the steps, 10 runs (125 to 152 atoms): 72 to 915 s each on 16 vCPUs (AMD EPYC, Intel Xeon).", "anneals by molecular dynamics, and relaxations with a learned potential, and not DFT, 5 runs (130 to 152 atoms): 136 to 189 s each on one shared H100.", "r²SCAN+rVV10 single point, with a search for lower electronic states, 9 runs (125 to 152 atoms): 543 to 2,164 s each on 16 vCPUs (AMD EPYC, Intel Xeon).", "r²SCAN+rVV10 search for a saddle in the DFT code, with the learned potential PET-MAD choosing the steps, 2 runs (130 to 152 atoms): 353 to 398 s each on 16 vCPUs (AMD EPYC).", "r²SCAN+rVV10 held relaxation, with the learned potential PET-MAD choosing the steps, 2 runs (130 to 152 atoms): 494 to 655 s each on 16 vCPUs (Intel Xeon).", "rev-vdW-DF2 single point, with a search for lower electronic states, 9 runs (125 to 152 atoms): 336 to 1,208 s each on 16 vCPUs (AMD EPYC, Intel Xeon).", "optB88-vdW single point, with a search for lower electronic states, 9 runs (125 to 152 atoms): 311 to 935 s each on 16 vCPUs (AMD EPYC, Intel Xeon).", "rev-vdW-DF2 single point of a molecule in the DFT code, with a search for lower electronic states (5 atoms): 24 s on 8 vCPUs (AMD EPYC).", "optB88-vdW single point of a molecule in the DFT code, with a search for lower electronic states (5 atoms): 24 s on 8 vCPUs (AMD EPYC)."]}